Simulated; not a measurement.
{"fragment": "AlH(CH3)", "formula": "AlCH4", "covered_by": "CH2CHCH2*, 3 in the cell, or 3.3 a nm²", "face": "CoAl(110)", "about": "Part of a network of reactions for the thermal atomic layer deposition of CoAl on itself. The slab was cut from the crystal at rev-vdW-DF2's lattice (a = 2.839 Å), and is 6.2 Å thick, with its lowest 50% of atoms held and Al and Co outermost. It's the face that NiAl and RhAl have lowest in rev-vdW-DF2, and its surface energy is 5% above that of CoAl's own lowest, (210), at the middle of the film's range of chemical potentials. In rev-vdW-DF2's tests of this slab with Cl, CO and an adatom, a finer k-mesh than the energies' moved an energy of adsorption by up to 0.02 eV (0.8%), a wider cell (where the site was the same) by 0.006 eV (0.3%), and more held layers by 0.04 eV (1.9%), where the percentages are of those energies' mean size. The clean slab has no moment in rev-vdW-DF2, but r²SCAN+rVV10 has a magnetic state that is 41 meV an atom lower, which isn't used.", "method": "Plane-wave PAW DFT in our DFT code. rev-vdW-DF2 made the structures and vibrations, from starts that learned potentials proposed, and r²SCAN+rVV10, optB88-vdW and RPBE are single points on those structures. optB88-vdW is close kin to rev-vdW-DF2, so their agreement shows little. RPBE has no dispersion, so it binds large fragments too weakly, to the slab and to each other. A star marks what is adsorbed. Energies are electronic, with no zero-point energy unless they say so. PET-MAD ran with D3 dispersion. The slab is Al32Co32, with its lowest 32 atoms held, in a cell of 0.91 nm² by 22.5 Å, with a dipole correction. Its k-mesh is 2×2 shifted for structures and 3×3 shifted for energies, which are extrapolated from a Gaussian smearing of 0.2 eV. Each energy had a search for lower electronic states. rev-vdW-DF2's also tested for a magnet, and the other methods have spin only where it found one. In a bond or a structure the slab's atoms are marked (s) and the layer's (l), and z is from the slab's highest atom under the layer alone. Atoms count as bonded within 1.22 times the sum of their covalent radii plus 0.1 Å, and hollows of different stacking aren't told apart. Wavenumbers are with the slab held still, so by the reduced mass the stretch of a bond to one of its atoms is too low, by up to about half where that atom is much the lighter. The layer is held still too, so the stretch of a heavy atom's bond to one of its light atoms can be several times too low. The layer's copies are spectators, and whatever the equation names is added to them. Every structure has that same count, which stay whole on the slab but are arranged anew, and its energy is taken against the layer alone, as its own search arranged it, which needn't be the lowest way. What is added can squeeze the spectators into the rest of a small cell, which can cost more than on a wide face at this coverage. Only a metal atom that is added, bare or in a complex, may bond to spectators, and not if one of its ligands is their like. Any other bond to one counts as another species, and so as another step. Whether such a layer would form, or last at a process's temperature, isn't tested here.", "the_layer_alone_in_rev-vdW-DF2": {"copies_by_their_bonds": {"C to 1 Co (×3)": 2, "C to 1 Al and 1 Co; C to 1 Co (×2)": 1}}, "known_errors": ["Against 9 binding energies of H, O and small molecules on Ru, Rh and Ir, derived from measurements, the mean absolute error was 0.33 eV (29% of the mean size) in rev-vdW-DF2, 0.49 (43%) in r²SCAN+rVV10, 0.33 (29%) in optB88-vdW and 0.29 (25%) in RPBE. In rev-vdW-DF2, all of them were too strong. RPBE's error is mostly that of NH₃ and two alkanes, which it binds too weakly or not at all. In rev-vdW-DF2, 7 differences between them of over 0.2 eV (0.61 on average) were 25% off, and 100% had the right sign. So rev-vdW-DF2 missed our pass mark (0.2 eV and 25%, with differences under 50% off and 85% right in sign). Trends between faces are barely tested. No measured case had a halogen, a precursor or a large ligand, or was on Mo or a compound.", "In all 26 whole reactions that were checked against tabulated enthalpies (of metal halides, carbonyls and RuO₄), all four methods put the way from the gaseous precursor to the film too far uphill, by a mean 1.6 to 1.9 eV a molecule (47% to 57% of the mean size). Their spread doesn't show this error, and how it's shared among the steps is unknown.", "That check is of clean faces. Among spectators only two values were checked, water's binding among O on Ru and CO's barrier to burning among O on Rh (with 0.44 of a layer, against the measured 0.5), and the mean absolute error was 0.18 eV (20% of the mean size) in rev-vdW-DF2, 0.33 (37%) in r²SCAN+rVV10, 0.18 (21%) in optB88-vdW and 0.27 (30%) in RPBE. These are too few for a pass.", "A lower arrangement may exist. A fragment that is no step's reactant has seldom had such a start.", "Of 161 random states and tops on covered faces, a search twice as long from another seed found one lower by over 0.1 eV for 29 (18%), by 1.12 eV at most, and only a higher one for 25. It found one for 1 of the 2 that had none.", "In 14 random cases with no spin in the narrower cells, VASP's r²SCAN+rVV10 gave the saddles' heights over their two ends within 0.008 eV of this program's on average (1.0% of their mean size), and 0.04 eV at worst."], "search": "The learned potential PET-MAD relaxed 64 starts, and then 32 changes to the lowest. Some were set aside, as it broke up (4 starts). Another learned potential relaxed the lowest again. DFT relaxed 5 of the proposed structures.", "reaction": "Al(solid) + CH4(g) → AlH(CH3)*", "its_energy_eV": {"covered": {"rev-vdW-DF2": -1.49, "r²SCAN+rVV10": -1.81, "optB88-vdW": -1.55, "RPBE": -0.88, "range": "0.93 eV, 65% of their mean size (0.32 eV without RPBE)", "signs": "agree"}, "clean": {"rev-vdW-DF2": -1.55, "r²SCAN+rVV10": -1.77, "optB88-vdW": -1.58, "RPBE": -1.12}}, "rise_from_the_clean_face_eV": {"rev-vdW-DF2": 0.06, "r²SCAN+rVV10": -0.03, "optB88-vdW": 0.03, "RPBE": 0.24, "range": "0.27 eV, of values near zero (0.09 eV without RPBE)", "signs": "too near zero to tell"}, "in_rev-vdW-DF2": {"bonded": "Al to 2 Al and 2 Co; H to 1 Co", "bonded_on_the_clean_face": "Al to 2 Al and 2 Co; H to 1 Co", "bonds_to_the_slab_Å": {"Al1–Co(s)": [2.29, 2.4], "Al1–Al(s)": [2.8, 2.81], "H6–Co(s)": [1.54]}, "own_bonds_Å": {"Al1–C2": 1.97, "C2–H3": 1.1, "C2–H4": 1.1, "C2–H5": 1.1, "Al1–H6": 1.87}, "bader_charge_e": 0.61, "bader_charges_e": {"Al1": 1.79, "C2": -0.72, "H3": -0.0, "H4": -0.0, "H5": -0.0, "H6": -0.46}, "work_function_eV": {"the_layer_alone": 4.0, "with_it": 3.91}, "wavenumbers_cm-1": "71 78 90 189 198 258 296 600 633 638 933 1171 1393 1397 1726 2924 2990 3001", "to_the_nearest_spectators_Å": ["Al1–H(l) 3.13", "Al1–H(l) 3.21", "Al1–H(l) 3.37"], "structure_Å": "Al1 0.00 0.00 1.75; C2 0.00 0.05 3.72; H3 0.38 -0.89 4.15; H4 -1.03 0.19 4.10; H5 0.61 0.87 4.11; H6 -1.17 -1.42 1.41; Al(s) -1.76 1.10 -0.13; Al(s) 1.63 -1.31 -0.13; Co(s) -0.87 -1.28 -0.09; Co(s) 0.71 0.99 -0.18; H(l) 3.00 -0.69 2.30; H(l) 1.44 -2.80 2.37; H(l) 2.15 2.50 2.44"}, "run_times": ["a search for a fragment's layers with the learned potential PET-MAD (128 atoms): 2,204 s on 16 vCPUs (AMD EPYC).", "anneals by molecular dynamics, and relaxations with a learned potential, and not DFT (88 atoms): 140 s on one shared H100.", "relaxations with a learned potential, and not DFT, 2 runs (88 to 94 atoms): 2 s each on one shared H100.", "rev-vdW-DF2 relaxation of a slab in our DFT code, 9 runs (88 to 94 atoms): 78 to 256 s each on 16 vCPUs (AMD EPYC, Intel Xeon).", "rev-vdW-DF2 single point on a slab in our DFT code, with a search for lower electronic states, 4 runs (88 to 94 atoms): 19 to 1,190 s each on 16 vCPUs (AMD EPYC, Intel Xeon).", "a search for a fragment's poses with the learned potential PET-MAD (70 atoms): 186 s on 16 vCPUs (AMD EPYC).", "a search for a fragment's poses among spectators with the learned potential PET-MAD (94 atoms): 223 s on 16 vCPUs (AMD EPYC).", "r²SCAN+rVV10 single point on a slab in our DFT code, with a search for lower electronic states, 2 runs (88 to 94 atoms): 94 to 159 s each on 16 vCPUs (AMD EPYC, Intel Xeon).", "optB88-vdW single point on a slab in our DFT code, with a search for lower electronic states, 2 runs (88 to 94 atoms): 24 to 42 s each on 16 vCPUs (AMD EPYC, Intel Xeon).", "RPBE single point on a slab in our DFT code, with a search for lower electronic states, 2 runs (88 to 94 atoms): 21 to 25 s each on 16 vCPUs (AMD EPYC).", "rev-vdW-DF2 force constants of an adsorbate by finite differences in our DFT code (94 atoms): 502 s on 16 vCPUs (Intel Xeon)."]}